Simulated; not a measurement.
{"formula": "LaB4", "space_group": "P4/mbm", "property": "relaxed structure and ground state", "method": {"name": "revPBE", "program": "dft", "in_general": "The crystal is relaxed with density functional theory in a plane-wave PAW code, using revPBE, a GGA functional, with spin. DFT starts from a learned potential's guess (PET-MAD or PET-OMat) where that lies near the starting structure, and from the starting structure too where the guess goes far. A few collinear magnetic orders are tried wherever a moment survives, and the relaxation keeps the starting symmetry unless such an order lowers it. All this is at 0 K, for perfectly ordered crystals, without zero-point energy, spin–orbit coupling, a Hubbard U or long-range dispersion forces."}, "values": {"volume_Å3_per_atom": 11.33, "density_g_per_cm3": 5.34, "formation_energy_eV_per_atom": -0.559, "band_gap_eV": 0.0, "magnetic_order": "none"}, "structure": {"cell": {"a": 7.343, "c": 4.202}, "sites": [["La", "4g", 0.1839, 0.6839, 0], ["B", "4e", 0, 0, 0.2058], ["B", "4h", 0.4115, 0.9115, 0.5], ["B", "8j", 0.0388, 0.1735, 0.5]], "relaxed_in": "revPBE", "starting_structure": "a measured one from the Crystallography Open Database", "before_relaxation": {"space_group": "P4/mbm", "cell": {"a": 7.324, "c": 4.181}, "sites": [["La", "4g", 0.1834, 0.6834, 0], ["B", "4e", 0, 0, 0.2088], ["B", "4h", 0.4116, 0.9116, 0.5], ["B", "8j", 0.0394, 0.1743, 0.5]]}}, "measured": ["Measured at an unlisted temperature: a = 7.324 Å and c = 4.181 Å (Kato et al., Acta Crystallographica B, 1974; COD 2105437). The relaxed volume is 1.0% larger. In the measured cell, the relaxed fractional coordinates put every atom within 0.02 Å of its measured place."], "notes_on_the_results": {"notes": ["Relaxed LaB₄: space group P4/mbm, 20 atoms in the primitive cell, 11.33 Å³ per atom, 5.34 g/cm³", "Neighbours: La has 18 B at 2.82 to 3.16 Å and 5 La (4 at 3.80 and 1 at 3.82 Å). B1 has 5 B (1 at 1.73 and 4 at 1.80 Å) and 4 La at 2.82 Å. B2 has 3 B (2 at 1.78 and 1 at 1.84 Å) and 6 La (4 at 2.98 and 2 at 3.16 Å). B3 has 5 B (1 at 1.78, 2 at 1.80 and 2 at 1.85 Å) and 4 La (2 at 2.86 and 2 at 2.93 Å).", "Formation energy: −0.559 eV per atom, from double hcp La (space group P6_3/mmc) and α-rhombohedral B (space group R-3m).", "Magnetism: no moments survive from a start with parallel spins.", "Band gap (revPBE): none, as the valence and conduction bands overlap, by at least 0.58 eV. The density of states at the Fermi level, averaged over about 0.1 eV, is 0.12 per eV per atom."]}, "run_times": {"this_calculation": ["revPBE single point, 4 runs (20 atoms): from 6 s (160 k-points, light settings) to 10 s (384 k-points) on 4 vCPUs (AMD EPYC), summing to 34 s.", "revPBE relaxation (20 atoms, 160 k-points, 6 steps): 11 s on 16 vCPUs (Intel Xeon).", "revPBE single point with band energies, 2 runs (20 atoms, 192 k-points): 14 s (bands at 118 k-points) and 16 s (bands at 323 k-points) on 16 vCPUs.", "revPBE single point with band energies, 2 runs (20 atoms, 192 k-points): 10 s (bands at 15 k-points) and 14 s (bands at 22 k-points) on 4 vCPUs (AMD EPYC).", "Together these used 15 vCPU-minutes."]}}